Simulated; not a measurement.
{"formula": "Mg(OH)2", "space_group": "P-3m1", "property": "a first look at the phonon spectrum and its stability", "method": {"name": "harmonic phonons in a learned potential, starting from the crystal as relaxed in r²SCAN+rVV10", "program": "the learned potential PET-OMAD", "settings": {"potential": "PET-OMAD"}, "run_in": "PET-OMAD", "by_quantity": ["highest phonon at Γ without LO–TO splitting: PET-OMAD, harmonic, on a structure that the potential relaxed and DFT didn't"], "in_general": "The potential, and not DFT, relaxes the crystal. Force constants come from moving each atom in a supercell. A potential has no electric fields or spins, so the LO–TO splitting is missing. In PET-MAD, 14 of 217 non-magnetic crystals known at room temperature have imaginary modes, and nine in ten of the stable ones' entropies lie within 8% of measured ones (CRC Handbook; Robie and Hemingway, 1995). The potential gives the forces, and no DFT is run. Our own scripts relax the crystal, and find the force constants and frequencies at the calculated wavevectors. phonopy interpolates, and the scripts sum over its modes.", "caveats": ["The potential has no electric fields, so a polar insulator's LO–TO splitting is missing, and the top of its spectrum may be too low. PET-OMAD learned no dispersion forces, so the low modes that move whole layers, chains or molecules are unsure."]}, "notes": ["Harmonic phonons in the learned potential PET-OMAD, which learned PBEsol, from moving each atom in a supercell at least 9 Å across. The potential itself relaxed the crystal, to 7.88 Å³ per atom, and every value here is for that structure, which DFT didn't relax. The potential has no electric fields, so a polar insulator's LO–TO splitting is missing, and the top of its spectrum may be too low. PET-OMAD learned no dispersion forces, so the low modes that move whole layers, chains or molecules are unsure.", "Dispersion: every mode's frequency in cm⁻¹ along three lines from Γ, in the reciprocal axes of the conventional cell, up to the wave that doubles the primitive cell. A point with * is interpolated. On a superlattice under 10 Å across, a low mode with * can be off by half or more, as one was in HfVGe."], "caution": "Some of these results are doubtful; see the notes after them.", "structure": {"cell": {"a": 3.134, "c": 4.612}, "sites": [["Mg", "1a", 0, 0, 0], ["O", "2d", "1/3", "2/3", 0.2249], ["H", "2d", "1/3", "2/3", 0.4333]], "relaxed_in": "r²SCAN+rVV10", "starting_structure": "a measured one from the Crystallography Open Database"}, "values": {"has_no_imaginary_phonon_by_a_learned_potential": false, "lowest_optical_phonon_at_Γ_(negative_if_imaginary)_by_a_learned_potential_in_cm⁻¹": 275, "highest_phonon_at_Γ_without_the_LO_shift_by_a_learned_potential_in_cm⁻¹": 3695, "lowest_phonon_among_the_waves_that_double_the_cell_(negative_if_imaginary)_by_a_learned_potential_in_cm⁻¹": 75, "most_imaginary_phonon_(negative_or_0_if_there_is_none)_by_a_learned_potential_in_cm⁻¹": -213, "top_of_the_phonon_spectrum_by_a_learned_potential_in_cm⁻¹": 3718, "mean_phonon_frequency_by_a_learned_potential_in_cm⁻¹": null, "ratio_of_the_lowest_phonon_gap's_upper_edge_to_its_lower_(1_if_there_is_no_gap)_by_a_learned_potential": null, "zero-point_energy_by_a_learned_potential_in_meV_per_atom": null, "vibrational_entropy_at_298_K_by_a_learned_potential_in_J/(K·mol_of_atoms)": null, "harmonic_heat_capacity_at_298_K_by_a_learned_potential_in_J/(K·mol_of_atoms)": null}, "notes_on_the_results": {"notes": ["Stability: there are imaginary modes at 1 of the 8 wavevectors that were calculated. The lowest mode is 213i cm⁻¹ at K. It has 75% of its kinetic energy on H and 20% on Mg. H moves furthest. So in this potential the crystal would distort at 0 K. A potential can invent such a mode, and only DFT can settle it.", "At Γ the optical modes are at 275 (×2), 369 (×2), 379 (×2), 438, 466, 832 (×2), 3634 and 3695 cm⁻¹. The whole spectrum's top is 3718 cm⁻¹.", "On the zone's boundary, where a wave doubles the cell, the lowest mode at each point is 75 cm⁻¹ at A, 131 cm⁻¹ at M and 195 cm⁻¹ at L.", "The following don't count as values, since they need every mode to be real. With every imaginary mode, which is 1.2% of all, taken as a real one of the same size, the sums over the zone give a mean frequency of 856 cm⁻¹, a zero-point energy of 159.2 meV per atom, and at 298 K an entropy of 13.4 and a heat capacity of 15.3 J/(K·mol of atoms). The lowest gap in the spectrum runs from 1019 to 3634 cm⁻¹.", "Along (ζ, 0, 0), ζ = 0: 0 (×3), 275 (×2), 369 (×2), 379 (×2), 438, 466, 832 (×2), 3634, 3695; ζ = 1/8*: 50, 86, 127, 283, 300, 351, 373, 376, 424, 451, 507, 840, 851, 3635, 3690; ζ = 1/4*: 109, 148, 229, 279, 302, 336, 371, 382, 417, 440, 635, 870, 888, 3638, 3678; ζ = 3/8*: 161, 163, 221, 292, 298, 342, 367, 385, 410, 449, 644, 911, 916, 3642, 3666; ζ = 1/2: 131, 191, 212, 290, 293, 347, 386, 399, 418, 433, 624, 922, 925, 3645, 3661.", "Along (ζ, ζ, 0), ζ = 0: as above; ζ = 1/6: 79, 170, 252, 257, 298, 339, 375, 389, 419, 432, 676, 834, 933, 3640, 3674; ζ = 1/4*: 167i, 242, 275, 298, 321, 340, 352, 403, 423, 429, 703, 798, 997, 3647, 3662; ζ = 1/3: 213i, 292 (×2), 322, 341 (×2), 362, 386, 416 (×2), 738 (×2), 1019, 3654 (×2); ζ = 1/2: 131, 191, 212, 290, 293, 347, 386, 399, 418, 433, 624, 922, 925, 3645, 3661.", "Along (0, 0, ζ), ζ = 0: as above; ζ = 1/8*: 29 (×2), 46, 273 (×2), 370 (×2), 383 (×2), 426, 495, 831 (×2), 3635, 3699; ζ = 1/4*: 53 (×2), 86, 268 (×2), 371 (×2), 394 (×2), 425, 540, 827 (×2), 3637, 3707; ζ = 3/8*: 69 (×2), 113, 262 (×2), 372 (×2), 404 (×2), 431, 575, 823 (×2), 3640, 3715; ζ = 1/2: 75 (×2), 122, 260 (×2), 373 (×2), 408 (×2), 435, 588, 822 (×2), 3641, 3718."], "on_the_method": {"caveats": ["Stability: there are imaginary modes at 1 of the 8 wavevectors that were calculated.", "The following don't count as values, since they need every mode to be real. With every imaginary mode, which is 1.2% of all, taken as a real one of the same size, the sums over the zone give a mean frequency of 856 cm⁻¹, a zero-point energy of 159.2 meV per atom, and at 298 K an entropy of 13.4 and a heat capacity of 15.3 J/(K·mol of atoms)."]}}, "run_times": {"this_calculation": ["The learned potential PET-OMAD, relaxation, and finite-displacement phonons in a supercell (120 atoms, 30 displacements): 17 s on 4 vCPUs (AMD EPYC).", "phonopy, phonon spectrum and thermal properties from given force constants (5 atoms): 2 s on 4 vCPUs (Intel Xeon).", "phonopy, phonon dispersion from given force constants (5 atoms): 1 s on 4 vCPUs (Intel Xeon).", "Together these used 80 vCPU-seconds."]}}